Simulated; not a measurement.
{"formula": "NiPt4", "space_group": "I4/m", "property": "relaxed structure and formation energy", "method": {"name": "r²SCAN", "program": "dft", "known_error": "On magnetic metals in our tests, it missed measured formation enthalpies by 0.08 eV per atom and volumes by 2% on average. Its competing phases and elements may have used any of our builds. Put on one zero, their energies agreed within 0.13 meV per atom in nine of ten, but about one magnetic run in fifty ended in another state."}, "notes": ["A learned potential took the relaxation's first steps, and DFT finished it. No distortion of lower symmetry was looked for, except any that an order of spins or orbitals brings, so the crystal may be unstable against one.", "The values with spin–orbit coupling rest on a further run, with no atom moved and the spins started along c. All the others leave it out.", "The hull is built from a list of measured and predicted phases of these elements, in the same method. Most of those were relaxed by a learned potential and then loosely by DFT, which in a few left the potential's cell as it was.", "In our tests the cohesive energies of 22 transition metals missed by 0.4 eV per atom on average, and a compound carries its elements' errors in proportion.", "The states at the Fermi level are averaged over about 0.1 eV.", "The formation energy is relative to ferromagnetic fcc Ni and fcc Pt.", "Our list of phases has no other structure of this formula, so none was compared.", "r²SCAN can give a metal moments that are too large, or that the real one lacks, and can choose the wrong order."], "caution": "Some of these results are doubtful; see the notes after them.", "values": {"formation_energy_eV_per_atom": -0.051, "energy_above_hull_meV_per_atom": 33, "cohesive_energy_eV_per_atom": 5.53, "band_gap_eV": 0.0, "states_at_fermi_level_per_eV_per_atom": 1.19, "unenhanced_sommerfeld_coefficient_mJ_per_K2_per_mol_of_atoms": 2.8, "density_g_per_cm3": 19.16, "volume_Å3_per_atom": 14.54, "magnetic_order": "ferromagnetic", "kind_of_order_is_decided_in_this_method": true, "net_moment_μB_per_formula_unit": 2.49, "formation_energy_with_spin_orbit_eV_per_atom": -0.045, "band_gap_with_spin_orbit_eV": 0.0, "states_at_fermi_level_with_spin_orbit_per_eV_per_atom": 1.38, "dimensions_of_bonding": 3, "is_polar": false, "nearest_neighbours_Å": {"Pt–Pt": 2.71, "Ni–Pt": 2.72}, "neighbours": {"Ni": "12 Pt (4 at 2.72 and 8 at 2.74 Å) [cuboctahedron]", "Pt": "9 Pt at 2.71 to 2.78 Å and 3 Ni (1 at 2.72 and 2 at 2.74 Å) [cuboctahedron]"}, "shortest_distances_of_other_pairs_Å": {"Ni–Ni": 3.88}, "lowest_mixture_of_other_formulas": [{"formula": "Ni2Pt7", "space_group": "P-31m", "share_of_atoms": 0.6, "formation_energy_eV_per_atom": -0.093, "structure_is_from": "Alexandria"}, {"formula": "NiPt5", "space_group": "Cmmm", "share_of_atoms": 0.4, "formation_energy_eV_per_atom": -0.07, "structure_is_from": "Alexandria"}], "energy_above_that_mixture_meV_per_atom": 33}, "structure": {"cell": {"a": 6.119, "c": 3.883}, "sites": [["Ni", "2a", 0, 0, 0], ["Pt", "8h", 0.2023, 0.3963, 0]], "relaxed_in": "r²SCAN", "before_relaxation": {"source": "a calculated one from the Alexandria database", "space_group": "I4/m", "cell": {"a": 6.175, "c": 3.906}, "sites": [["Ni", "2a", 0, 0, 0], ["Pt", "8h", 0.2022, 0.3957, 0]]}}, "notes_on_the_results": {"notes": ["The relaxed crystal is itself among the listed phases, one from Alexandria.", "Spin–orbit coupling's change in the states at the Fermi level is so large that it may come from a sharp peak in the density of states, and is then unreliable."]}, "run_times": {"relaxation_and_ground_state": ["The learned potential PET-OMat, first guess at the structure, which DFT may not use (5 atoms): 9 s on 4 vCPUs (Intel Xeon).", "r²SCAN single point, 15 runs: from 6 s (5 atoms, 500 k-points, spin-polarised, light settings) to 89 s (10 atoms, 324 k-points, spin-polarised, light settings) on 4 vCPUs, summing to 8.5 min.", "r²SCAN relaxation, 2 runs (spin-polarised, 5 steps): 26 s (5 atoms, 500 k-points) and 67 s (10 atoms, 300 k-points) on 4 vCPUs (Intel Xeon).", "r²SCAN single point, 2 runs (5 atoms, 500 k-points, spin-polarised, light settings): 24 to 48 s each on 4 vCPUs (Intel Xeon 6975P-C).", "r²SCAN single point with band energies (5 atoms, 1,296 k-points, bands at 411 k-points, spin-polarised): 37 s on 4 vCPUs (AMD EPYC 9R45).", "r²SCAN single point with density of states (5 atoms, 360 k-points, 2,880-point k-mesh for the density of states, spin-polarised): 16 s on 4 vCPUs (AMD EPYC 9R45).", "r²SCAN+SOC single point with density of states (5 atoms, 360 k-points, 2,880-point k-mesh for the density of states): 2.5 min on 4 vCPUs (AMD EPYC 9R45).", "Together these used 59 vCPU-minutes."]}}